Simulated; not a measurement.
{"formula": "RbTlCaF4", "space_group": "I4mm", "property": "electric field gradients and quadrupole couplings", "method": {"name": "r²SCAN", "program": "dft", "known_error": "In our tests on 74 crystals, 83 quadrupole couplings of various elements lay typically 10% from the measured ones, and within 25% four times in five, though small ones can be far off."}, "notes": ["The gradients are for atoms at rest. Vzz is the tensor's principal value of largest size. A coupling is the size of eQVzz/h, for the isotope's tabulated quadrupole moment Q (Stone, IAEA, INDC(NDS)-0833, 2021). A site's number counts its element's sites in the structure's order.", "Spin–orbit coupling is left out, which can move the gradients at and beside Tl. In our tests it moved some heavy elements' by next to nothing, and Bi's in Bi₂Se₃ by over half.", "We haven't compared a gradient at Tl with measurement, so the known error doesn't cover it.", "The remaining notes are on the crystal's structure and ground state.", "Without spin–orbit coupling, the gap in r²SCAN of a halide of Tl or Pb is typically about 10% too narrow.", "With spin–orbit coupling a gap in r²SCAN is usually too narrow, so it needn't be nearer the real one than the gap without."], "values": {"sites": {"Rb": {"Vzz_1e21_V_per_m2": -3.92, "asymmetry": 0.0, "Vzz_axis": "along c (towards a neighbouring F)", "isotope": "87Rb", "quadrupole_coupling_size_MHz": 12.7, "highest_NQR_line_MHz": 6.33}, "Tl": {"Vzz_1e21_V_per_m2": -12.7, "asymmetry": 0.0}, "Ca": {"Vzz_1e21_V_per_m2": 0.67, "asymmetry": 0.0, "isotope": "43Ca", "quadrupole_coupling_size_MHz": 0.661, "highest_NQR_line_MHz": 0.142}, "F1": {"Vzz_1e21_V_per_m2": 1.66, "asymmetry": 0.0}, "F2": {"Vzz_1e21_V_per_m2": -1.61, "asymmetry": 0.0}, "F3": {"Vzz_1e21_V_per_m2": 0.07, "asymmetry": 0.76}}}, "structure": {"cell": {"a": 4.415, "c": 13.915}, "sites": [["Rb", "2a", 0, 0, 0], ["Tl", "2a", 0, 0, 0.2995], ["Ca", "2a", 0, 0, 0.6461], ["F", "2a", 0, 0, 0.4819], ["F", "2a", 0, 0, 0.8064], ["F", "4b", 0, 0.5, 0.1405]], "relaxed_in": "r²SCAN", "starting_structure": "a calculated one from the Alexandria database"}, "ground_state": {"method": "r²SCAN", "program": "dft", "energy_above_hull_meV_per_atom": 42, "magnetic_order": "none"}, "run_times": {"this_property": ["r²SCAN single point with electric field gradients (7 atoms, 288 k-points): 14 s on 4 vCPUs (Intel Xeon)."]}}